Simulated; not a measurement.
{"formula": "K4PuO5", "space_group": "P-1", "property": "magnetic ground state among collinear orders", "method": {"name": "r²SCAN", "program": "dft", "known_error": "On compounds of Ce, Yb and the actinides in our tests, it told rightly whether a magnet has a net moment or is an antiferromagnet in 29 of 41, and gave moments to 30 of 43 that have no magnetic order."}, "notes": ["The moments are spins alone, and a site's is that within a sphere whose radius is about 0.4 of its atom's shortest bond.", "A label such as O1 counts that element's sites, in the structure's order.", "The values with spin–orbit coupling rest on a further run, with no atom moved and the spins started along c. All the others leave it out. A small change in an actinide's spin doesn't show that the coupling matters little.", "A partly filled 5f shell has several states in r²SCAN, and a calculation can end in one that is up to 0.1 eV per atom above the lowest, with another gap and another ranking of the magnetic orders.", "The moments on plutonium are the spins alone, without the orbital moment, which opposes the spin and is usually as large or larger. The real moments on plutonium, and their order, may be quite different, or they may vanish.", "r²SCAN puts the filled 5f levels of plutonium too high and the empty ones too low, so the real gap may be much wider than r²SCAN's, as it was by 1.5 to 2 eV in our tests of three dioxides."], "caution": "Some of these results are doubtful; see the notes after them.", "structure": {"cell": {"a": 6.434, "b": 6.437, "c": 9.648, "alpha": 108.96, "beta": 101.46, "gamma": 102.01}, "sites": [["K", "1a", 0, 0, 0], ["K", "1f", 0.5, 0, 0.5], ["K", "2i", 0.0039, 0.3924, 0.8016], ["K", "2i", 0.0191, 0.7969, 0.5952], ["K", "2i", 0.4994, 0.7996, 0.0953], ["Pu", "2i", 0.4933, 0.4061, 0.3054], ["O", "2i", 0.2866, 0.4065, 0.109], ["O", "2i", 0.2947, 0.0998, 0.2662], ["O", "2i", 0.3036, 0.7435, 0.8064], ["O", "2i", 0.3045, 0.2897, 0.6576], ["O", "2i", 0.314, 0.57, 0.4611]], "relaxed_in": "r²SCAN", "starting_structure": "a guess, made by putting other elements into another crystal's structure, and relaxing or resizing it with learned potentials"}, "values": {"magnetic_order": "ferromagnetic", "kind_of_order_is_decided_in_this_method": false, "net_moment_μB_per_formula_unit": 2.0, "magnetisation_T": 0.13, "site_moments_μB": {"Pu": 2.03, "O1": -0.06, "O2": -0.12, "O3": -0.08, "O4": -0.11, "O5": -0.08}, "with_spin_orbit": {"sizes_of_spin_moments_μB": {"Pu": 1.84}, "net_spin_moment_μB_per_formula_unit": 1.87}, "without_it_on_the_same_k_points": {"sizes_of_spin_moments_μB": {"Pu": 2.03}, "net_spin_moment_μB_per_formula_unit": 2.0}, "list_of_orders": [{"order": "spins opposed in none of the Pu–Pu pairs at 3.53 Å, none at 6.40 Å, half at 6.44 Å and all at 6.49 Å", "energy_meV_per_magnetic_atom": -0.1}, {"order": "parallel spins", "energy_meV_per_magnetic_atom": 0}, {"order": "spins opposed in none of the Pu–Pu pairs at 3.53 Å, all at 6.40 Å, half at 6.44 Å and all at 6.49 Å", "energy_meV_per_magnetic_atom": 0.0}, {"order": "spins opposed in none of the Pu–Pu pairs at 3.53 Å, all at 6.40 Å, none at 6.44 Å and none at 6.49 Å", "energy_meV_per_magnetic_atom": 0.0}, {"order": "spins opposed in all of the Pu–Pu pairs at 3.53 Å, none at 6.40 Å, none at 6.44 Å and all at 6.49 Å", "energy_meV_per_magnetic_atom": 31}]}, "ground_state": {"method": "r²SCAN", "program": "dft", "energy_above_hull_meV_per_atom": 6}, "notes_on_the_results": {"notes": ["By their coarse meshes of k-points, the list's energies can be several meV off.", "The magnetic order is undecided, since the lowest states are too close to rank with confidence. One of them has opposed spins and no net moment, and the values are for another.", "This is the lowest state found from 18 collinear starts. The list's distances and energies, per Pu, are from rougher runs with fewer k-points, on the structure relaxed from parallel spins. With the full k-points, and relaxed only where that promised a gain, the best other state lies within 0.1 meV per Pu of it. In the rougher runs, an opposed order at +0.1 meV per Pu has a gap in r²SCAN that is 0.07 eV wider than parallel spins'. The list leaves out further states, from +0.1 up."]}}